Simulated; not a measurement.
{"formula": "Ra2Cr2Ti4O13", "space_group": "C2/m", "property": "electric field gradients and quadrupole couplings", "method": {"name": "r²SCAN+U (U = 1 eV on Cr and 1.4 eV on Ti)", "program": "dft", "known_error": "In our tests on 74 crystals, none a known magnet or with a U, 83 quadrupole couplings lay typically 10% from the measured ones, but small ones can be far off, and in four salts with nearly degenerate d orbitals Fe's Mössbauer splittings were mostly 1.6 to 3 times too large."}, "notes": ["The gradients are for atoms at rest. Vzz is the tensor's principal value of largest size. A coupling is the size of eQVzz/h, for the isotope's tabulated quadrupole moment Q (Stone, IAEA, INDC(NDS)-0833, 2021). A site's number counts its element's sites in the structure's order.", "We haven't compared a gradient at Ra with measurement, so the known error doesn't cover it.", "The gradients are those of the magnetic state, whose order, uneven filling of the orbitals or slight distortion can give a site a gradient or an asymmetry that the structure's symmetry forbids. Where it makes a site's atoms differ, the largest is given. An NQR line leaves out the hyperfine field of that order, which would split it.", "The values leave out spin–orbit coupling.", "The remaining notes are on the crystal's structure and ground state.", "Nearly all the compounds of Ra from which the hull is built are copies of like elements' compounds, so a missing competing phase is likelier than usual.", "In our tests on oxides, the gap in r²SCAN with a U missed measured ones by 0.5 eV on average, and was about as often too wide as too narrow.", "r²SCAN+U can choose the wrong magnetic order, or give one to a crystal that really has none."], "caution": "Some of these results are doubtful; see the notes after them.", "structure": {"cell": {"a": 15.16, "b": 3.943, "c": 9.144, "beta": 98.34}, "sites": [["Ra", "4i", 0.448, 0, 0.231], ["Cr", "4i", 0.2447, 0, 0.7612], ["Ti", "4i", 0.1246, 0, 0.0878], ["Ti", "4i", 0.1691, 0, 0.4358], ["O", "2a", 0, 0, 0], ["O", "4i", 0.0722, 0, 0.3013], ["O", "4i", 0.1329, 0, 0.6168], ["O", "4i", 0.171, 0, 0.919], ["O", "4i", 0.2379, 0, 0.2427], ["O", "4i", 0.3003, 0, 0.5724], ["O", "4i", 0.3661, 0, 0.8852]], "relaxed_in": "r²SCAN+U (U = 1 eV on Cr and 1.4 eV on Ti)", "starting_structure": "a guess, made by putting other elements into another crystal's structure, with its cell estimated from like compounds, by learned potentials and a fit to DFT's volumes"}, "values": {"sites": {"Ra": {"Vzz_1e21_V_per_m2": 29.9, "asymmetry": 0.33}, "Cr": {"Vzz_1e21_V_per_m2": 1.21, "asymmetry": 0.57, "isotope": "53Cr", "quadrupole_coupling_size_MHz": 4.41, "highest_NQR_line_MHz": 2.32}, "Ti1": {"Vzz_1e21_V_per_m2": -1.95, "asymmetry": 0.27, "Vzz_axis": "towards a neighbouring O", "isotope": "49Ti", "quadrupole_coupling_size_MHz": 11.6, "highest_NQR_line_MHz": 2.47}, "Ti2": {"Vzz_1e21_V_per_m2": -6.38, "asymmetry": 0.26, "Vzz_axis": "at 32° to its shortest bond (to O)", "isotope": "49Ti", "quadrupole_coupling_size_MHz": 38.1, "highest_NQR_line_MHz": 8.1}, "O1": {"Vzz_1e21_V_per_m2": -2.71, "asymmetry": 0.91, "isotope": "17O", "quadrupole_coupling_size_MHz": 1.68, "highest_NQR_line_MHz": 0.451}, "O2": {"Vzz_1e21_V_per_m2": 1.38, "asymmetry": 0.62, "isotope": "17O", "quadrupole_coupling_size_MHz": 0.851, "highest_NQR_line_MHz": 0.24}, "O3": {"Vzz_1e21_V_per_m2": 2.81, "asymmetry": 0.36, "isotope": "17O", "quadrupole_coupling_size_MHz": 1.74, "highest_NQR_line_MHz": 0.509}, "O4": {"Vzz_1e21_V_per_m2": 3.36, "asymmetry": 0.32, "isotope": "17O", "quadrupole_coupling_size_MHz": 2.08, "highest_NQR_line_MHz": 0.612}, "O5": {"Vzz_1e21_V_per_m2": 4.28, "asymmetry": 0.29, "isotope": "17O", "quadrupole_coupling_size_MHz": 2.65, "highest_NQR_line_MHz": 0.783}, "O6": {"Vzz_1e21_V_per_m2": -2.78, "asymmetry": 0.52, "isotope": "17O", "quadrupole_coupling_size_MHz": 1.72, "highest_NQR_line_MHz": 0.493}, "O7": {"Vzz_1e21_V_per_m2": -5.26, "asymmetry": 0.22, "isotope": "17O", "quadrupole_coupling_size_MHz": 3.26, "highest_NQR_line_MHz": 0.968}}}, "ground_state": {"method": "r²SCAN+U", "program": "dft", "energy_above_hull_meV_per_atom": 0, "magnetic_order": "antiferromagnetic"}, "notes_on_the_results": {"notes": ["Where the asymmetry is near 1, Vzz's sign and axis say little."]}, "run_times": {"this_property": ["r²SCAN+U single point with electric field gradients (42 atoms, 72 k-points, spin-polarised): 1.8 min on 16 vCPUs (Intel Xeon)."]}}